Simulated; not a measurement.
{"formula": "MoMn4Ru", "space_group": "F-43m", "property": "magnetocrystalline anisotropy and orbital moments", "method": {"name": "r²SCAN with spin–orbit coupling, in the projected form, by second variation, summed by tetrahedra, without the spins' canting", "program": "dft", "known_error": "On 20 ferromagnetic metals in our tests, given their measured structures and orders, it had the measured easy direction for 16 and the anisotropy constant within a factor of two for 10, but another order can reverse its sign. r²SCAN has no unique form for spins that can tilt. On 60 random magnets with small cells, in the DFT code but with smearing, older PAW data and coarser k-meshes, the spin–orbit part in its multicollinear form, which we trust less, differed from the projected form's by a median of 21%, and had the other sign for 6."}, "notes": ["The anisotropy is for 0 K, and includes the dipolar energy. We haven't tested the orbital moments against measurements.", "The remaining notes are on the crystal's structure and ground state.", "r²SCAN can give a metal moments that are too large, or that the real one lacks, and can choose the wrong order."], "caution": "The crystal's structure or ground state is in some doubt; see the notes after the results.", "structure": {"cell": {"a": 6.825}, "sites": [["Mo", "4a", 0, 0, 0], ["Mn", "16e", 0.6245, 0.6245, 0.6245], ["Ru", "4c", 0.25, 0.25, 0.25]], "relaxed_in": "r²SCAN", "starting_structure": "a calculated one from the Alexandria database"}, "values": {"anisotropy_constant_MJ_per_m3": 1.0, "anisotropy_energy_meV_per_magnetic_atom": 0.12, "easy_axis": "a", "hard_axis": "c", "direction_is_clear_of_the_k_point_error": true, "orbital_moments_μB": {"spins along a": {"Mn": 0.022}, "spins along b": {"Mn": 0.017}}}, "ground_state": {"method": "r²SCAN", "program": "dft", "energy_above_hull_meV_per_atom": 235, "magnetic_order": "antiferromagnetic"}, "notes_on_the_results": {"notes": ["In the calculated order, spins are opposed in 2/3 of the Mn–Mn pairs at 2.40 Å and in 2/3 at 2.42 Å. The real crystal's pattern can be another.", "Spin–orbit coupling is added to the collinear state by second variation. In r²SCAN the spin moments within atomic spheres are Mn ±2.84 μB.", "The easiest direction is a. Spins along b cost 0.125 meV per magnetic atom more, and along c, the hardest, 0.241. The barrier between the first two is K = 1.00 MJ/m³, to within about 0.09 from the k-points and how they are summed. The order has less symmetry than the crystal, and this is for the domain whose spins are reversed by the shortest step along [011] and kept by that along [110].", "In meV per magnetic atom, the energy along b less that along a is made of +0.102 from spin–orbit coupling in second variation with smearing, +0.023 from removing the smearing and −0.001 from the dipolar fields between the atoms (without a sample's shape). Half the change in each element's spin–orbit energy is Mo +0.240, Mn +0.023, Ru −0.155. That splits what two elements cause together equally between them, and would add up to the first part if second order were exact.", "Orbital moments are means over a site's atoms, projected on orthogonalised (Löwdin) atomic orbitals, in second variation, and positive where parallel to the atom's spin.", "The dipolar part is summed over the spin density of the run without spin–orbit coupling. It leaves out each atom's field on itself, taking an atom to be all the points that lie nearest to it.", "In its projected form, r²SCAN sees the spin density only along the direction that is being tested, so a tilt of the spins away from that direction has no exchange field. Symmetry lets the spins cant when they lie along some of these directions. The projected form leaves out the energy of that canting, which can exceed the whole anisotropy, and reverse its sign.", "The finest k-mesh has 6,912 points. The directions' energies are summed on it by tetrahedra, which have no smearing but converge more slowly with the k-mesh. The density, the spin and orbital moments and the elements' shares have a Gaussian smearing of 0.1 eV. The PAW data and the cutoff, of 528 eV, are the defaults of the DFT code.", "The remaining notes are on the crystal's structure and ground state.", "In its magnetic order, a distortion strains the crystal by up to 0.8% and shifts atoms by up to 0.07 Å, which is averaged out in the structure that is given."]}, "run_times": {"this_property": ["r²SCAN single point (12 atoms, 256 k-points, spin-polarised): 32 s on 8 vCPUs (Intel Xeon).", "NumPy and SciPy, dipolar sum over the spin density: 4 s on 8 vCPUs (Intel Xeon).", "r²SCAN single point with force-theorem magnetic anisotropy, continued from the converged state, 2 runs (12 atoms, 256 k-points, spin-polarised): 6.1 min (2,048-point k-mesh for the non-self-consistent bands) and 15 min (6,912-point k-mesh for the non-self-consistent bands) on 8 vCPUs (Intel Xeon).", "Together these used 2.8 vCPU-hours."]}}